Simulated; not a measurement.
{"material": "amorphous Ba₂Nd₂O₅ on 4H-SiC", "family": "amorphous insulators on GaN and silicon carbide", "design": {"channel": "4H-SiC", "host": "Nd", "guest": "Ba", "share": 0.5, "nitrogen": 0}, "what": "one cell of amorphous Ba₂Nd₂O₅", "formula": "Ba20Nd20O50", "method": "Quenched from the melt with the learned potential PET-MAD, which also gave the vibrations, and relaxed with its cell in r²SCAN (our DFT code). The gap with vibrations is from one snapshot, so its difference from the gap at rest is noisy. A gap is at Γ. It passes over one filled level for every 20 anions, and up to as many empty ones that are spread over fewer than ten atoms. The optical permittivity is from r²SCAN in VASP.", "check_against_measurements": {"summary": "Barriers for holes were compared with 18 photoemission values from three groups, mostly of simple oxides on GaN. A change of insulator within one group's values was 0.63 eV off, against 1.03 eV for predicting no change, but among the metal oxides alone it was hardly better than predicting no change. Barriers for electrons failed the same check (1.6 eV off, no better than no change), and oxynitrides, the interface's own dipole and the other properties are unchecked.", "properties": {"barrier for holes": {"bar": "missed, with an error in a change of 0.63 eV, where 0.5 was allowed and predicting no change gives 1.03", "least_change_taken_as_resolved": "0.65 eV"}}, "failed": {"barrier for electrons": "an error in a change of 1.63 eV, against a bar of 0.50 and 1.60 for predicting no change"}}, "known_limit": "Against 12 measured cases on GaN and SiC, ten of this method's conduction edges were within about 0.8 eV, as often high as low. MgO's was about 3 eV too low, and that of an oxide of Al and Ti 1.5 eV too high. So a change in the barrier for electrons between insulators was no better than predicting none. Where our DFT code holds a lanthanide's 4f shell in the core, it uses pslibrary's PAW files with an added f projector. That projector was set by agreement with VASP, so a repeat in VASP isn't wholly independent.", "caveats": ["The learned potential treated Nd as La. DFT has Nd with its 4f shell in the core, so the edges leave out any 4f levels.", "By our own rule, a cell is partly crystallised if its cations' strongest Bragg peak is over half a perfect crystal's. Glassy ones have 0.15 to 0.4 of it, and some lie between.", "The hybrid's gaps of these glasses can miss those of real films by about 2 eV either way. Silica's is 9.9 eV against a measured 8.9 (Afanas'ev and Stesmans, 2000), and MgO's barriers on GaN are 2.3 eV for holes and 0.1 for electrons, against a measured 1.2 and 2.8 (Supardan and colleagues, 2019)."], "quench_ps": 13.8, "partly_crystallised": false, "density_g_cm3": 5.65, "optical_permittivity_zz": 3.706, "gap_ev": {"r2scan": 2.396, "hse06": 3.188, "dielectric_dependent_pbe0": 4.058, "dielectric_dependent_pbe0_with_vibrations": 3.738}, "cations": {"Ba": {"anions_around": 5.05, "median_bond_angstrom": 2.679}, "Nd": {"anions_around": 6.0, "median_bond_angstrom": 2.398}}, "largest_force_left_ev_angstrom": 0.044, "structure_from_learned_potential": {"lattice_angstrom": [[12.567, 0.0, 0.0], [0.0, 12.567, 0.0], [0.0, 0.0, 12.567]], "sites_fractional": [["Ba", 0.6063, 0.7384, 0.8258], ["Ba", 0.3747, 0.2232, 0.051], ["O", 0.2024, 0.5916, 0.8226], ["O", 0.1909, 0.1454, 0.0182], ["Ba", 0.548, 0.4187, 0.2568], ["O", 0.7464, 0.1801, 0.1795], ["Nd", 0.3422, 0.9067, 0.6123], ["O", 0.7341, 0.967, 0.3915], ["Ba", 0.3542, 0.755, 0.364], ["Nd", 0.8673, 0.7037, 0.0771], ["O", 0.0429, 0.021, 0.1872], ["O", 0.1038, 0.1838, 0.7128], ["Ba", 0.0757, 0.2629, 0.5227], ["Nd", 0.0625, 0.7251, 0.8496], ["O", 0.8854, 0.6407, 0.4849], ["O", 0.7624, 0.12, 0.8889], ["O", 0.1333, 0.4557, 0.5723], ["Ba", 0.1028, 0.7155, 0.5354], ["O", 0.0341, 0.7771, 0.0352], ["O", 0.789, 0.7577, 0.9155], ["Nd", 0.1032, 0.1958, 0.2009], ["O", 0.4319, 0.5093, 0.6527], ["O", 0.6617, 0.4172, 0.4519], ["O", 0.4886, 0.8121, 0.6794], ["O", 0.8779, 0.2746, 0.4976], ["O", 0.3854, 0.341, 0.8769], ["O", 0.8152, 0.4497, 0.0475], ["O", 0.1314, 0.3803, 0.9161], ["Nd", 0.2976, 0.4887, 0.9632], ["O", 0.3816, 0.0676, 0.683], ["Ba", 0.1596, 0.9458, 0.0387], ["Nd", 0.0976, 0.9389, 0.3495], ["Nd", 0.7714, 0.2715, 0.0156], ["Ba", 0.821, 0.3153, 0.3129], ["O", 0.9361, 0.8865, 0.5152], ["Ba", 0.0131, 0.5259, 0.3717], ["O", 0.9547, 0.8497, 0.7538], ["O", 0.357, 0.3018, 0.5111], ["O", 0.7243, 0.9112, 0.7096], ["Nd", 0.5549, 0.2761, 0.5134], ["O", 0.1841, 0.5343, 0.1042], ["Ba", 0.2703, 0.4332, 0.2537], ["Nd", 0.3103, 0.4932, 0.5115], ["O", 0.645, 0.1112, 0.5694], ["O", 0.5585, 0.2783, 0.6995], ["O", 0.9661, 0.5902, 0.185], ["Nd", 0.8373, 0.9392, 0.857], ["Ba", 0.8385, 0.0676, 0.5181], ["O", 0.9759, 0.5684, 0.926], ["O", 0.5323, 0.2244, 0.3359], ["O", 0.2789, 0.2283, 0.2271], ["O", 0.6952, 0.763, 0.5016], ["O", 0.0225, 0.3545, 0.2608], ["Nd", 0.8087, 0.5236, 0.8651], ["O", 0.6935, 0.3723, 0.8698], ["Ba", 0.084, 0.9761, 0.6758], ["Nd", 0.0627, 0.1957, 0.9], ["O", 0.2087, 0.8217, 0.7458], ["Ba", 0.3073, 0.2489, 0.7088], ["Ba", 0.5752, 0.6006, 0.5268], ["Nd", 0.072, 0.4695, 0.7582], ["Ba", 0.3342, 0.1336, 0.3934], ["O", 0.9974, 0.0172, 0.9139], ["O", 0.7083, 0.5964, 0.7122], ["Nd", 0.842, 0.7504, 0.6396], ["O", 0.4037, 0.4142, 0.1091], ["O", 0.4363, 0.5322, 0.3733], ["O", 0.4514, 0.9277, 0.4484], ["Nd", 0.8379, 0.7978, 0.3715], ["O", 0.9533, 0.2518, 0.0433], ["Ba", 0.8257, 0.4728, 0.5735], ["O", 0.1966, 0.903, 0.5], ["Nd", 0.1263, 0.6961, 0.192], ["O", 0.2232, 0.8528, 0.2323], ["O", 0.0217, 0.7694, 0.3308], ["O", 0.8987, 0.3993, 0.7589], ["O", 0.1235, 0.1264, 0.3809], ["Nd", 0.526, 0.4303, 0.8014], ["Ba", 0.7727, 0.2481, 0.7296], ["Nd", 0.6106, 0.9151, 0.5404], ["Ba", 0.5643, 0.0826, 0.7564], ["O", 0.8102, 0.8346, 0.1851], ["Ba", 0.8682, 0.0172, 0.1152], ["O", 0.3124, 0.6836, 0.5532], ["O", 0.4483, 0.5942, 0.8752], ["O", 0.9795, 0.6305, 0.7065], ["Nd", 0.01, 0.4452, 0.0672], ["Ba", 0.613, 0.0588, 0.2703], ["O", 0.1951, 0.6031, 0.3553], ["Nd", 0.3453, 0.6718, 0.7369]]}, "structure_after_r2scan": {"lattice_angstrom": [[12.466, -0.567, 0.424], [-0.567, 12.524, 0.389], [0.424, 0.389, 12.158]], "sites_fractional": [["Ba", 0.5964, 0.7314, 0.8647], ["Ba", 0.3682, 0.22, 0.0464], ["O", 0.1952, 0.5805, 0.8046], ["O", 0.1702, 0.1594, 0.0213], ["Ba", 0.5749, 0.4268, 0.1944], ["O", 0.7154, 0.1613, 0.1892], ["Nd", 0.3824, 0.9162, 0.5855], ["O", 0.7671, 0.9726, 0.406], ["Ba", 0.362, 0.7856, 0.3294], ["Nd", 0.8754, 0.6938, 0.0891], ["O", 0.0239, 0.0067, 0.1913], ["O", 0.0565, 0.2499, 0.7144], ["Ba", 0.0748, 0.2927, 0.496], ["Nd", 0.0646, 0.6987, 0.8535], ["O", 0.8944, 0.6363, 0.5163], ["O", 0.8323, 0.1033, 0.9244], ["O", 0.123, 0.4818, 0.5704], ["Ba", 0.1132, 0.7245, 0.5459], ["O", 0.0454, 0.7715, 0.0276], ["O", 0.7837, 0.7845, 0.943], ["Nd", 0.088, 0.1882, 0.2014], ["O", 0.4394, 0.5217, 0.6263], ["O", 0.6793, 0.4407, 0.3942], ["O", 0.5024, 0.8184, 0.6992], ["O", 0.868, 0.292, 0.5104], ["O", 0.3857, 0.3327, 0.8508], ["O", 0.7691, 0.4237, 0.0813], ["O", 0.1293, 0.3749, 0.9205], ["Nd", 0.2933, 0.4756, 0.9457], ["O", 0.3221, 0.0784, 0.6661], ["Ba", 0.1552, 0.9581, 0.0218], ["Nd", 0.1149, 0.9323, 0.3355], ["Nd", 0.7706, 0.2449, 0.0217], ["Ba", 0.8166, 0.3177, 0.2958], ["O", 0.991, 0.8929, 0.4937], ["Ba", 0.0069, 0.5315, 0.3873], ["O", 0.9712, 0.8133, 0.7474], ["O", 0.3081, 0.331, 0.5], ["O", 0.779, 0.9933, 0.6954], ["Nd", 0.5067, 0.37, 0.4689], ["O", 0.1889, 0.5386, 0.0894], ["Ba", 0.2789, 0.4302, 0.2471], ["Nd", 0.2977, 0.5238, 0.496], ["O", 0.5397, 0.0543, 0.5615], ["O", 0.5784, 0.328, 0.6367], ["O", 0.9702, 0.579, 0.1935], ["Nd", 0.8681, 0.9389, 0.8483], ["Ba", 0.9055, 0.0647, 0.5043], ["O", 0.951, 0.5708, 0.9636], ["O", 0.5043, 0.2538, 0.3357], ["O", 0.2652, 0.2246, 0.2247], ["O", 0.7225, 0.7577, 0.5509], ["O", 0.0414, 0.3559, 0.2716], ["Nd", 0.8023, 0.4834, 0.8901], ["O", 0.6707, 0.3282, 0.8692], ["Ba", 0.1227, 0.9757, 0.6756], ["Nd", 0.0281, 0.1978, 0.9146], ["O", 0.2301, 0.814, 0.7191], ["Ba", 0.2658, 0.265, 0.7084], ["Ba", 0.5548, 0.6644, 0.4817], ["Nd", 0.0599, 0.442, 0.7584], ["Ba", 0.3122, 0.1498, 0.4063], ["O", 0.0391, 0.018, 0.8611], ["O", 0.6935, 0.5796, 0.7725], ["Nd", 0.8388, 0.6994, 0.6793], ["O", 0.4032, 0.4124, 0.0824], ["O", 0.4479, 0.5174, 0.3621], ["O", 0.5138, 0.8682, 0.442], ["Nd", 0.8614, 0.7886, 0.4018], ["O", 0.9459, 0.2517, 0.0857], ["Ba", 0.7688, 0.448, 0.5655], ["O", 0.2631, 0.9242, 0.447], ["Nd", 0.1362, 0.6919, 0.1818], ["O", 0.233, 0.8596, 0.1947], ["O", 0.0399, 0.7538, 0.3337], ["O", 0.9031, 0.345, 0.8597], ["O", 0.0955, 0.1156, 0.3928], ["Nd", 0.5336, 0.4412, 0.7775], ["Ba", 0.8081, 0.217, 0.7334], ["Nd", 0.6525, 0.9165, 0.5757], ["Ba", 0.511, 0.1457, 0.7249], ["O", 0.8054, 0.7868, 0.2267], ["Ba", 0.8259, 0.9878, 0.1715], ["O", 0.3341, 0.7035, 0.5356], ["O", 0.4428, 0.5883, 0.8617], ["O", 0.9445, 0.5745, 0.7456], ["Nd", 0.0169, 0.4419, 0.0788], ["Ba", 0.5874, 0.0708, 0.3466], ["O", 0.2133, 0.6077, 0.3439], ["Nd", 0.3525, 0.6744, 0.7224]]}, "run_times": ["r²SCAN and HSE06 on the channel's crystal in our DFT code (8 atoms): 8 s on 16 vCPUs (Intel Xeon).", "melt, quench and vibrations of the glass with PET-MAD, 6 runs (90 atoms): 1,084 to 1,585 s each on 4 vCPUs (AMD EPYC).", "r²SCAN relaxation of the glass in our DFT code, 6 runs (90 atoms): 203 to 936 s each on 16 vCPUs (AMD EPYC, Intel Xeon).", "levels of the glass in our DFT code, once with HSE06 and twice with dielectric-dependent PBE0, 6 runs (90 atoms): 260 to 542 s each on 16 vCPUs (AMD EPYC).", "melt and quench of the insulator on the channel with PET-MAD, 10 runs (261 atoms): 776 to 1,365 s each on 16 vCPUs (AMD EPYC, Intel Xeon).", "r²SCAN relaxation of the stack in our DFT code, 10 runs (357 atoms): 245 to 830 s each on 16 vCPUs (AMD EPYC, Intel Xeon)."]}